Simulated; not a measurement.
{"formula": "NiF2", "space_group": "P4_2/mnm", "property": "relaxed structure and ground state", "method": {"name": "LAK", "program": "VASP 6.6.1", "in_general": "The crystal is relaxed with density functional theory in VASP, a plane-wave PAW code, using LAK, a meta-GGA functional, with spin. DFT starts from a learned potential's guess (PET-MAD or PET-OMat) where that lies near the starting structure, and from the starting structure too where the guess goes far. A few collinear magnetic orders are tried wherever a moment survives, and the relaxation keeps the starting symmetry unless such an order lowers it. All this is at 0 K, for perfectly ordered crystals, without zero-point energy, spin–orbit coupling, a Hubbard U or long-range dispersion forces. VASP gives the energies, forces and stresses, and our own optimiser moves the atoms and the cell, with the stress corrected for the finite cutoff."}, "values": {"volume_Å3_per_atom": 11.35, "density_g_per_cm3": 4.71, "formation_energy_eV_per_atom": -2.584, "band_gap_eV": 3.51, "least_direct_gap_eV": 3.54, "magnetic_order": "antiferromagnetic", "net_spin_moment_μB_per_formula_unit": 0.0, "largest_atomic_spin_moment_μB": 1.74}, "structure": {"cell": {"a": 4.684, "c": 3.104}, "sites": [["Ni", "2a", 0, 0, 0], ["F", "4f", 0.3033, 0.3033, 0]], "relaxed_in": "LAK", "starting_structure": "a measured one from the Crystallography Open Database", "before_relaxation": {"space_group": "P4_2/mnm", "cell": {"a": 4.65, "c": 3.084}, "sites": [["Ni", "2a", 0, 0, 0], ["F", "4f", 0.3036, 0.3036, 0]]}}, "measured": ["Measured at an unlisted temperature: a = 4.650 Å and c = 3.084 Å (Costa et al., Acta Crystallographica B, 1993; COD 2100985). The relaxed volume is 2.1% larger. In the measured cell, the relaxed fractional coordinates put every atom within 0.01 Å of its measured place."], "notes_on_the_results": {"notes": ["Relaxed NiF₂: space group P4_2/mnm, 6 atoms in the primitive cell, 11.35 Å³ per atom, 4.71 g/cm³", "Neighbours: Ni has 6 F (2 at 2.01 and 4 at 2.03 Å) [NiF₆ octahedron, angles 80 to 100°]. F has 3 Ni (1 at 2.01 and 2 at 2.03 Å). The shortest Ni–Ni distance is 3.10 Å.", "Formation energy: −2.584 eV per atom, from ferromagnetic fcc Ni (space group Fm-3m) and F₂ molecules.", "Magnetism: antiferromagnetic, with no net moment. Spins are parallel out to 3.10 Å, and opposed in all of the Ni–Ni pairs at 3.66 Å and in none at 4.68 Å. The spins form alternating (100) layers, 2.3 Å apart. The moments within atomic spheres, whose radii are about 0.4 of each atom's shortest bond and so grow with it, are Ni ±1.74, F ±0.03 μB.", "This is the lowest state found from ten collinear starts. On the structure relaxed from parallel spins, rougher runs with fewer k-points give the states these energies in meV per Ni, by the share of Ni–Ni pairs that are opposed: this order (none at 3.12 Å, all at 3.66 Å and none at 4.68 Å), −24; half at 3.12 Å, 3/4 at 3.66 Å and none at 4.68 Å, −19.0; none at 3.12 Å, half at 3.66 Å and half at 4.68 Å, −13.1; all at 3.12 Å, half at 3.66 Å and none at 4.68 Å, −11.6; parallel, 0. With each relaxed and with the full k-points, this state lies 25 meV per Ni below parallel spins. The list leaves out further states, from −11.2 up.", "Band gap (LAK): 3.51 eV, indirect, from Γ to M. The least direct gap is 3.54 eV, at M."]}, "run_times": {"this_calculation": ["VASP, LAK single point, 14 runs: from 44 s (6 atoms, 72 k-points, light settings) to 8.5 min (24 atoms, 18 k-points, spin-polarised, light settings) on 4 vCPUs (AMD EPYC), summing to 44 min.", "The learned potential PET-OMat, finite-difference Hessian to precondition DFT's relaxation, 2 runs (6 atoms): 8 to 12 s each on 4 vCPUs.", "VASP, LAK relaxation (6 atoms, 72 k-points, spin-polarised, 3 steps): 3.3 min on 4 vCPUs (AMD EPYC).", "VASP, LAK relaxation (6 atoms, 300 k-points, spin-polarised, 3 steps): 2.1 min on 16 vCPUs (Intel Xeon).", "VASP, LAK single point with band energies (6 atoms, 300 k-points, bands at 200 k-points, spin-polarised): 3.1 min on 16 vCPUs (Intel Xeon).", "Together these used 4.5 vCPU-hours."]}}